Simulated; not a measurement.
{"formula": "Pd2Ga", "space_group": "Pnma", "property": "an error bar on a formation energy", "method": {"name": "BEEF-vdW's ensemble, starting from the crystal as relaxed in r²SCAN", "program": "VASP 6.6.1", "settings": {"compare": "elements"}, "run_in": "BEEF-vdW", "as_run": ["Energies in BEEF-vdW, by VASP. Each spread is one standard deviation over its ensemble of functionals, with the structures and densities held.", "The crystal was relaxed again in BEEF-vdW, without spin, as its ground state had no moments, and its volume grew by 5.7%."], "by_quantity": ["formation energy: BEEF-vdW, with its ensemble's spread"], "in_general": "The crystal, its elements and competing phases are relaxed in BEEF-vdW, which has an ensemble of variants (Wellendorff et al., 2012). All variants are GGAs with the same dispersion, so their spread misses shared errors. Of our 124 nonmagnetic compounds, 65% had a measured enthalpy within one spread. BEEF-vdW's formation enthalpies averaged 0.18 eV per atom too shallow for insulators, 0.12 for carbides, nitrides and borides, and about right for intermetallics. VASP gives the energies, their parts, forces and stresses, and ASE makes the ensemble's members from the parts. Our own scripts step the structures to their minima, take differences between phases, and work out the members' spread and shares."}, "notes": ["Energies in BEEF-vdW, by VASP. Each spread is one standard deviation over its ensemble of functionals, with the structures and densities held.", "It wasn't set against any competing phase."], "structure": {"cell": {"a": 5.54, "b": 4.055, "c": 7.798}, "sites": [["Pd", "4c", 0.0411, 0.25, 0.2066], ["Pd", "4c", 0.1633, 0.25, 0.5662], ["Ga", "4c", 0.2063, 0.25, 0.8916]], "relaxed_in": "r²SCAN", "starting_structure": "a measured one from the Crystallography Open Database"}, "values": {"formation_energy_in_BEEF-vdW_in_eV_per_atom": -0.604, "spread_of_the_formation_energy_over_BEEF-vdW's_ensemble_in_eV_per_atom": 0.086}, "notes_on_the_results": {"notes": ["The crystal was relaxed again in BEEF-vdW, without spin, as its ground state had no moments, and its volume grew by 5.7%.", "Formation energy: −0.604 eV per atom, with a spread of 0.086, from fcc Pd (space group Fm-3m, ferromagnetic in BEEF-vdW, unlike the real metal) and α-Ga (space group Cmce)."], "on_the_method": {"uncertainty_of_the_calculation": {"formation energy": "0.09 eV per atom"}}}, "run_times": {"this_calculation": ["VASP, BEEF-vdW single point, 2 runs (12 atoms): 41 s (36 k-points, light settings) and 4.2 min (240 k-points) on 16 vCPUs (AMD EPYC).", "The learned potential PET-OMat, finite-difference Hessian to precondition DFT's relaxation, 2 runs (12 atoms): 8 s each on 4 vCPUs.", "VASP, BEEF-vdW relaxation, 2 runs (12 atoms): 4.8 min (120 k-points, 4 steps) and 11 min (240 k-points, 3 steps) on 16 vCPUs.", "VASP, BEEF-vdW single point with its error ensemble, 3 runs: from 48 s (1 atom, 19×19×19 k-mesh, spin-polarised) to 4.4 min (12 atoms, 240 k-points) on 16 vCPUs, summing to 7.8 min.", "Together these used 7.7 vCPU-hours."]}}